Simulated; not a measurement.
{"formula": "HfFe2Si2", "space_group": "Pbcm", "property": "phonon spectrum", "method": {"name": "harmonic phonons by finite displacements in r²SCAN", "program": "The DFT code for the forces and phonopy 4.13 for the interpolation, with our own scripts for the force constants and sums", "known_error": "In our tests on crystals that r²SCAN makes magnetic metals, the highest optical frequency at Γ, without any longitudinal shift, was typically 4% from the measured one and at worst 19% (12 crystals), but it gave a stable ferromagnet (hcp Co) a large imaginary mode in two programs."}, "notes": ["The force constants are from frozen waves at 9 distinct wavevectors, on a superlattice that is at least 17 Å across.", "The k-mesh stands for a supercell 40 Å across, and not the 48 or more that we aim at in a metal, to keep within our limits on one calculation's memory and time.", "The electrons are smeared by 0.15 eV, which weakens any anomaly that comes from the Fermi surface.", "The sums over the modes are given whether or not the crystal survives to each temperature, and leave out anharmonicity, thermal expansion, the electrons' part and the spins' part.", "The k-points can move a metal's low modes far: in our tests a denser mesh raised one by half in one metal, and made a large imaginary one real in another.", "An instability that the Fermi surface causes between the calculated wavevectors could be missed, as could a weak one to a uniform strain.", "The Debye temperature is that of a Debye spectrum with the same mean frequency, and can lie far from the usual one, which rests on the sound waves.", "The dispersion's lines are in the reciprocal axes of the conventional cell, and run from Γ up to the wave that doubles the primitive cell. A point with * is interpolated, which is least sure for the lowest branches, and can make a real mode imaginary.", "Wavevectors q are in the reciprocal axes of the conventional cell.", "The values leave out spin–orbit coupling.", "The remaining notes are on the crystal's structure and ground state.", "r²SCAN can give a metal moments that are too large, or that the real one lacks, and can choose the wrong order."], "structure": {"cell": {"a": 7.42, "b": 7.1, "c": 4.992}, "sites": [["Hf", "4d", 0.2476, 0.1005, 0.25], ["Fe", "4c", 0.6135, 0.25, 0], ["Fe", "4d", 0.1103, 0.4865, 0.25], ["Si", "4c", 0.9425, 0.25, 0], ["Si", "4d", 0.4162, 0.4501, 0.25]], "relaxed_in": "r²SCAN", "starting_structure": "a calculated one from the Materials Project"}, "values": {"has_imaginary_modes": false, "highest_frequency_cm-1": 498, "optical_frequencies_at_gamma_cm-1": [92, 100, 105, 111, 113, 115, 118, 131, 133, 136, 138, 145, 146, 160, 170, 172, 181, 187, 191, 205, 208, 208, 211, 211, 219, 221, 222, 222, 223, 229, 237, 252, 262, 271, 278, 281, 283, 299, 309, 314, 321, 329, 331, 351, 354, 355, 360, 361, 363, 408, 418, 428, 429, 430, 431, 493, 498], "frequencies_at_zone_boundary_cm-1": {"q = (1/2, 0, 0)": [53, 66, 68, 75, 108, 110, 110, 121, 121, 121, 125, 126, 129, 141, 148, 149, 154, 160, 182, 186, 186, 186, 187, 200, 205, 206, 211, 212, 213, 217, 222, 224, 224, 248, 253, 260, 272, 277, 283, 296, 299, 308, 312, 321, 329, 341, 343, 354, 354, 356, 360, 366, 408, 421, 424, 426, 428, 430, 493, 497], "q = (0, 1/2, 0)": [71, 71, 77, 77, 99, 99, 106, 106, 106, 106, 136, 136, 147, 147, 147, 147, 165, 165, 180, 180, 190, 190, 192, 192, 204, 204, 217, 217, 224, 224, 225, 225, 230, 230, 241, 241, 262, 262, 289, 289, 308, 308, 313, 313, 330, 330, 342, 342, 365, 365, 373, 373, 418, 418, 421, 421, 432, 432, 497, 497], "q = (1/2, 1/2, 0)": [76, 76, 87, 87, 106, 106, 107, 107, 124, 124, 129, 129, 145, 145, 150, 150, 165, 165, 182, 182, 189, 189, 195, 195, 197, 197, 206, 206, 212, 212, 225, 225, 225, 225, 254, 254, 258, 258, 299, 299, 308, 308, 311, 311, 338, 338, 339, 339, 367, 367, 369, 369, 418, 418, 418, 418, 430, 430, 497, 497], "q = (0, 0, 1/2)": [90, 90, 92, 92, 108, 108, 119, 119, 133, 133, 134, 134, 154, 154, 167, 167, 168, 168, 189, 189, 192, 192, 197, 197, 206, 206, 219, 219, 223, 223, 229, 229, 241, 241, 266, 266, 280, 280, 301, 301, 306, 306, 313, 313, 319, 319, 323, 323, 351, 351, 358, 358, 425, 425, 429, 429, 450, 450, 456, 456], "q = (1/2, 0, 1/2)": [92, 92, 99, 99, 118, 118, 122, 122, 134, 134, 136, 136, 153, 153, 159, 159, 182, 182, 186, 186, 192, 192, 193, 193, 204, 204, 210, 210, 218, 218, 234, 234, 238, 238, 262, 262, 280, 280, 301, 301, 307, 307, 315, 315, 324, 324, 326, 326, 350, 350, 358, 358, 423, 423, 426, 426, 449, 449, 456, 456], "q = (0, 1/2, 1/2)": [94, 94, 94, 94, 113, 113, 113, 113, 132, 132, 132, 132, 159, 159, 159, 159, 182, 182, 182, 182, 191, 191, 191, 191, 211, 211, 211, 211, 228, 228, 228, 228, 247, 247, 247, 247, 295, 295, 295, 295, 312, 312, 312, 312, 321, 321, 321, 321, 353, 353, 353, 353, 426, 426, 426, 426, 452, 452, 452, 452], "q = (1/2, 1/2, 1/2)": [97, 97, 97, 97, 121, 121, 121, 121, 136, 136, 136, 136, 160, 160, 160, 160, 180, 180, 180, 180, 195, 195, 195, 195, 199, 199, 199, 199, 228, 228, 228, 228, 253, 253, 253, 253, 293, 293, 293, 293, 312, 312, 312, 312, 325, 325, 325, 325, 353, 353, 353, 353, 424, 424, 424, 424, 451, 451, 451, 451]}, "dispersion_cm-1": {"(ζ, 0, 0)": {"ζ = 0": [0, 0, 0, 92, 100, 105, 111, 113, 115, 118, 131, 133, 137, 138, 145, 146, 160, 170, 172, 181, 187, 191, 205, 208, 208, 211, 211, 219, 221, 221, 222, 223, 229, 237, 252, 262, 271, 278, 281, 283, 299, 309, 314, 321, 329, 331, 351, 354, 355, 360, 361, 363, 408, 418, 428, 429, 430, 431, 493, 498], "ζ = 1/4*": [30, 38, 70, 83, 93, 107, 111, 115, 117, 119, 126, 131, 134, 138, 147, 150, 159, 162, 180, 181, 187, 188, 197, 205, 209, 209, 210, 215, 218, 219, 221, 223, 225, 245, 249, 261, 271, 278, 281, 291, 299, 308, 313, 321, 330, 333, 349, 354, 355, 358, 360, 365, 408, 419, 427, 428, 428, 431, 493, 497], "ζ = 1/2": [53, 66, 68, 75, 108, 110, 110, 121, 121, 121, 125, 126, 129, 141, 148, 149, 154, 160, 182, 186, 186, 186, 187, 200, 205, 206, 211, 212, 213, 217, 222, 224, 224, 248, 253, 260, 272, 277, 283, 296, 299, 308, 312, 321, 329, 341, 343, 354, 354, 356, 360, 366, 408, 421, 424, 426, 428, 430, 493, 497]}, "(0, ζ, 0)": {"ζ = 0": [0, 0, 0, 92, 100, 105, 111, 113, 115, 118, 131, 133, 137, 138, 145, 146, 160, 170, 172, 181, 187, 191, 205, 208, 208, 211, 211, 219, 221, 221, 222, 223, 229, 237, 252, 262, 271, 278, 281, 283, 299, 309, 314, 321, 329, 331, 351, 354, 355, 360, 361, 363, 408, 418, 428, 429, 430, 431, 493, 498], "ζ = 1/4*": [40, 40, 66, 88, 101, 103, 104, 110, 112, 112, 126, 137, 138, 140, 148, 161, 162, 164, 173, 179, 184, 187, 198, 205, 207, 209, 213, 218, 221, 222, 224, 225, 229, 236, 248, 251, 266, 269, 285, 289, 299, 310, 312, 319, 329, 331, 345, 346, 362, 363, 366, 370, 411, 418, 425, 425, 431, 432, 495, 498], "ζ = 1/2": [71, 71, 77, 77, 99, 99, 106, 106, 106, 106, 136, 136, 147, 147, 147, 147, 165, 165, 180, 180, 190, 190, 192, 192, 204, 204, 217, 217, 224, 224, 225, 225, 230, 230, 241, 241, 262, 262, 289, 289, 308, 308, 313, 313, 330, 330, 342, 342, 365, 365, 373, 373, 418, 418, 421, 421, 432, 432, 497, 497]}, "(0, 0, ζ)": {"ζ = 0": [0, 0, 0, 92, 100, 105, 111, 113, 115, 118, 131, 133, 137, 138, 145, 146, 160, 170, 172, 181, 187, 191, 205, 208, 208, 211, 211, 219, 221, 221, 222, 223, 229, 237, 252, 262, 271, 278, 281, 283, 299, 309, 314, 321, 329, 331, 351, 354, 355, 360, 361, 363, 408, 418, 428, 429, 430, 431, 493, 498], "ζ = 1/4*": [47, 52, 96, 100, 106, 110, 113, 115, 121, 122, 123, 132, 136, 150, 165, 166, 172, 173, 176, 181, 185, 193, 198, 198, 202, 210, 213, 218, 223, 226, 226, 236, 239, 244, 248, 257, 262, 277, 280, 286, 294, 310, 312, 316, 326, 328, 348, 350, 353, 356, 357, 361, 420, 421, 428, 430, 431, 436, 480, 484], "ζ = 1/2": [90, 90, 92, 92, 108, 108, 119, 119, 133, 133, 134, 134, 154, 154, 167, 167, 168, 168, 189, 189, 192, 192, 197, 197, 206, 206, 219, 219, 223, 223, 229, 229, 241, 241, 266, 266, 280, 280, 301, 301, 306, 306, 313, 313, 319, 319, 323, 323, 351, 351, 358, 358, 425, 425, 429, 429, 450, 450, 456, 456]}}, "density_of_states": {"bin_width_cm-1": 25, "percent_of_modes": [0, 0, 1, 5, 9, 7, 7, 11, 11, 6, 5, 6, 6, 6, 6, 0, 4, 6, 1, 2]}, "mean_frequency_cm-1": 246, "mean_frequency_by_element_cm-1": {"Hf": 126, "Fe": 220, "Si": 331}, "debye_temperature_of_the_mean_frequency_K": 471, "widest_gap_cm-1": 35, "branch_groups": [{"branches": 52, "range_cm-1": [0, 373], "kinetic_energy_percent": {"Fe": 44, "Si": 33, "Hf": 23}}, {"branches": 8, "range_cm-1": [408, 498], "kinetic_energy_percent": {"Si": 87, "Fe": 12}}], "zero_point_energy_meV_per_atom": 45.7, "vibrational_free_energy_meV_per_atom": {"50 K": 46, "100 K": 44, "200 K": 31, "298 K": 10, "600 K": -96, "1000 K": -296}, "vibrational_entropy_J_per_K_mol_atoms": {"50 K": 1.4, "100 K": 6.3, "200 K": 16.9, "298 K": 25.1, "600 K": 41.3, "1000 K": 53.8}, "isochoric_heat_capacity_J_per_K_mol_atoms": {"50 K": 3.7, "100 K": 11.0, "200 K": 19.0, "298 K": 21.9, "600 K": 24.1, "1000 K": 24.6}, "isochoric_specific_heat_at_298_K_J_per_g_K": 0.316, "mean_on_site_force_constant_N_per_m": {"Hf": 194, "Fe": 176, "Si": 196}, "rms_displacement_along_one_axis_at_298_K_Å": {"Hf": 0.06, "Fe": 0.064, "Si": 0.067}, "rms_displacement_along_one_axis_at_0_K_Å": {"Hf": 0.029, "Fe": 0.039, "Si": 0.046}, "rms_displacement_by_axis_at_298_K_Å": {"Hf": {"a": 0.057, "b": 0.065, "c": 0.058}, "Fe": {"a": 0.064, "b": 0.062, "c": 0.065}, "Si": {"a": 0.065, "b": 0.064, "c": 0.07}}}, "ground_state": {"method": "r²SCAN", "program": "dft", "energy_above_hull_meV_per_atom": 0, "magnetic_order": "antiferromagnetic"}, "notes_on_the_results": {"notes": ["The zone's boundary is listed only where a wave doubles the cell. The softest mode there has 62% of its kinetic energy on Hf, 21% on Fe and 17% on Si, and moves the atoms mostly along c.", "The forces are those of its calculated antiferromagnetic order at 0 K."]}, "run_times": {"this_property": ["r²SCAN single point, 108 runs (spin-polarised): from 86 s (20 atoms, 256 k-points) to 33 min (80 atoms, 64 k-points) on 16 vCPUs, summing to 19 h.", "r²SCAN single point, 3 runs (80 atoms, 64 k-points, spin-polarised): 10 to 23 min each on 32 vCPUs (Intel Xeon), summing to 48 min.", "phonopy, phonon spectrum and thermal properties from given force constants (20 atoms): 3 s on 4 vCPUs (AMD EPYC).", "phonopy, phonon density of states from given force constants (20 atoms): 2 s on 4 vCPUs (AMD EPYC).", "phonopy, phonon dispersion from given force constants (20 atoms): 1 s on 4 vCPUs (AMD EPYC).", "Together these used 328 vCPU-hours."]}}